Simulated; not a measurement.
{"formula": "SmAlGe", "space_group": "I4_1md", "property": "Seebeck coefficient against doping and temperature", "of": {"carriers": "holes"}, "method": {"name": "Boltzmann equation at a constant relaxation time, on r²SCAN's bands with spin–orbit coupling", "program": "VASP 6.6.1 and BoltzTraP2 26.3.1", "known_error": "In our tests on six undoped semimetals at 300 K, it had the wrong sign in four, and missed the measured coefficients by 9 to 177 μV/K. In later tests with our DFT code on ScAs and WSi₂, whose bands overlap by over 1 eV, it had the right signs, and missed their small coefficients by up to 7 μV/K. Our only test on a doped crystal whose bands overlap by over 0.1 eV in r²SCAN was Cu₃SbSe₄, which is really a semiconductor, and there it missed measured coefficients by up to 340 μV/K."}, "notes": ["The bands are VASP's, with its own PAW files, since our DFT code can't give spin–orbit coupling with the PAW files that we made to hold 4f in the core. So their gap without the coupling can differ from the ground state's.", "BoltzTraP2 interpolated the bands from 731 k-points that symmetry leaves distinct, and misses further points near the edges by about 3 meV.", "Each mass is that of one parabolic band with as many holes and the same conductivity or Seebeck coefficient. Those are of the holes alone, and count the undoped crystal's own among them.", "The values without an axis are for grains of all orientations side by side.", "While one sign of carrier conducts, the coefficient depends on how the relaxation time changes with energy, and not on its length. The second set of values has scattering in proportion to the density of states, which in doped crystals missed measurements by more, nearly always falling short, and sometimes had the wrong sign. Among undoped semimetals it had the measured sign in CoSi, NbP, NbAs, TaAs and ScAs, but on r²SCAN's bands not in Fe₂VAl.", "Doping only moves the Fermi level in the static crystal's bands, which is crude at 10²¹ per cm³. Phonon drag and polarons are left out, and whether the crystal can be so doped or so heated isn't calculated.", "The remaining notes are on the crystal's structure and ground state.", "Sm is calculated as trivalent, with its 4f electrons held in the core, so their moment and levels are left out. Its PAW file is pslibrary's, regenerated with an added f projector that was set by agreement with VASP."], "caution": "Some of these results are doubtful; see the notes after them.", "values": {"net_doping_per_cm3": [1e+18, 1e+19, 1e+20, 1e+21], "seebeck_coefficient_microvolt_per_K": {"300 K": [-2, 4, 50, 38], "600 K": [4, 9, 49, 69], "900 K": [3, 6, 30, 84]}, "seebeck_coefficient_with_scattering_by_density_of_states_microvolt_per_K": {"300 K": [7, 6, 5, 3], "600 K": [11, 11, 11, 8], "900 K": [14, 14, 14, 12]}, "seebeck_coefficient_by_axis_microvolt_per_K": {"a": {"300 K": [-1, 4, 47, 36], "600 K": [2, 6, 43, 66], "900 K": [1, 3, 26, 81]}, "c": {"300 K": [-6, 0, 65, 45], "600 K": [14, 19, 68, 79], "900 K": [11, 14, 43, 93]}}, "conductivity_over_relaxation_time_1e18_per_ohm_m_s": {"300 K": [25, 25, 29, 130], "600 K": [37, 37, 40, 120], "900 K": [55, 55, 57, 110]}, "conductivity_over_relaxation_time_by_axis_1e18_per_ohm_m_s": {"a": {"300 K": [30, 30, 36, 140], "600 K": [44, 44, 47, 130], "900 K": [64, 64, 65, 120]}, "c": {"300 K": [14, 14, 17, 100], "600 K": [23, 23, 25, 94], "900 K": [38, 38, 39, 87]}}, "undoped_seebeck_coefficient_microvolt_per_K": {"300 K": -3, "600 K": 4, "900 K": 3}, "undoped_seebeck_coefficient_with_scattering_by_density_of_states_microvolt_per_K": {"300 K": 7, "600 K": 11, "900 K": 14}, "undoped_seebeck_coefficient_by_axis_microvolt_per_K": {"a": {"300 K": -2, "600 K": 1, "900 K": 1}, "c": {"300 K": -7, "600 K": 13, "900 K": 10}}, "undoped_conductivity_over_relaxation_time_1e18_per_ohm_m_s": {"300 K": 25, "600 K": 37, "900 K": 55}, "undoped_conductivity_over_relaxation_time_by_axis_1e18_per_ohm_m_s": {"a": {"300 K": 30, "600 K": 44, "900 K": 64}, "c": {"300 K": 14, "600 K": 23, "900 K": 38}}, "undoped_carriers_of_each_sign_per_cm3": {"300 K": 4.5e+19, "600 K": 1e+20, "900 K": 2e+20}, "fermi_level_below_the_valence_band_top_eV": {"300 K": [0.13, 0.14, 0.18, 0.37], "600 K": [0.14, 0.14, 0.17, 0.36], "900 K": [0.14, 0.15, 0.17, 0.34]}, "conductivity_mass_in_electron_masses": {"300 K": [0.1, 0.11, 0.13, 0.22], "600 K": [0.14, 0.15, 0.16, 0.24], "900 K": [0.19, 0.19, 0.2, 0.27]}, "seebeck_mass_in_electron_masses": {"300 K": [0.55, 0.57, 0.76, 1.3], "600 K": [0.84, 0.84, 0.92, 1.2], "900 K": [1.0, 1.0, 1.1, 1.2]}, "highest_power_factor_over_relaxation_time_1e10_W_per_m_K2_s": {"300 K": 23, "600 K": 60, "900 K": 78}, "doping_at_that_power_factor_per_cm3": {"300 K": 5e+20, "600 K": 7e+20, "900 K": 1e+21}, "seebeck_coefficient_at_that_power_factor_microvolt_per_K": {"300 K": 56, "600 K": 80, "900 K": 84}, "overlap_of_these_bands_eV": 0.22}, "structure": {"cell": {"a": 4.212, "c": 14.609}, "sites": [["Sm", "4a", 0, 0, 0], ["Al", "4a", 0, 0, 0.4158], ["Ge", "4a", 0, 0, 0.5815]], "relaxed_in": "r²SCAN", "starting_structure": "a calculated one from the Materials Project"}, "ground_state": {"method": "r²SCAN", "program": "our DFT code", "energy_above_hull_meV_per_atom": 0, "magnetic_order_without_4f_moments": "none"}, "notes_on_the_results": {"notes": ["The undoped crystal's own electrons and holes change the coefficient by 10 μV/K or more up to 10²⁰ per cm³ at 300 K, up to 10²⁰ at 600 K and up to 10²¹ at 900 K, and the second set's often at heavier doping and lower temperature too. Those values, of which some even have their sign reversed, hang on the overlap, and on giving electrons and holes the same relaxation time. r²SCAN can close a real gap. In our DFT code and without spin–orbit coupling, HSE06 gives these bands no gap.", "The bands have an overlap of 0.22 eV, against an overlap of 0.25 eV without spin–orbit coupling. A narrow gap or an overlap can change much with the method, and these results with it. The 4f electrons of Sm are held in the core. That leaves out their moments, which would scatter the carriers, and their levels, which may lie in the gap and trap them.", "Within 0.3 eV of their top, the valence bands have maxima at a point near k = (0.21, 0, 1) (4 valleys, in one spin–orbit branch), at a point near k = (0.51, 0, 0.01) (4 valleys, in one spin–orbit branch, 0.06 eV lower), at a point near k = (0.21, 0, 1) (4 valleys, in one spin–orbit branch, 0.06 eV lower) and at a point near k = (0.22, 0.21, 0.01) (4 valleys, in one spin–orbit branch, 0.12 eV lower). Here k is in the reciprocal axes of the conventional cell. Valleys with a barrier of under 15 meV between them count as one. Where the coupling parts the spins, a valley that is named for a point may lie beside it.", "If the real crystal has a gap, even HSE06 may leave it too narrow or closed, since the structure was relaxed without one, which can move the bonds that set it.", "The undoped values hang on the overlap, and the coefficient above all on the assumption that electrons and holes have the same relaxation time. At 300 K the two sets disagree even in its sign, so the bands alone don't settle it.", "The highest power factor is sought among the dopings of 10¹⁷ to 10²¹ per cm³ that give the coefficient the carriers' own sign, and leave the Fermi level within 0.5 eV of the overlap. At 900 K it is still rising at one of those limits. At 300, 600 and 900 K its coefficient is under 100 μV/K in size, so the carriers' own conduction of heat would leave a poor thermoelectric.", "The remaining notes are on the crystal's structure and ground state.", "Learned potentials relaxed some other structures of this formula and put them higher, and DFT didn't calculate them, so one may still be lower."]}, "run_times": {"this_property": ["VASP, r²SCAN single point, 3 runs (6 atoms): from 21 s (36 k-points, light settings) to 1.9 min (400 k-points) on 4 vCPUs (AMD EPYC), summing to 3.6 min.", "VASP, r²SCAN single point with band energies (6 atoms, 400 k-points, bands at 476 k-points): 5.3 min on 16 vCPUs (AMD EPYC).", "VASP, r²SCAN+SOC single point with band energies, 4 runs (6 atoms, 400 k-points): from 13 min (bands at 48 k-points) to 26 min (bands at 194 k-points) on 16 vCPUs, summing to 89 min.", "BoltzTraP2, band interpolation and Boltzmann transport (6 atoms, 12 bands, 731 irreducible k-points): 39 s on 4 vCPUs (AMD EPYC).", "BoltzTraP2, band interpolation and search for valleys (6 atoms, 12 bands, 731 irreducible k-points): 35 s on 4 vCPUs (AMD EPYC).", "Together these used 25 vCPU-hours."]}}